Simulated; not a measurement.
{"material": "Pt₃Sn(111) on SiO₂(0001) (quartz structure)", "family": "metal films on oxides and halides", "design": {"metal": "Pt3Sn(111)", "substrate": "SiO2(0001)"}, "interface": "Pt₃Sn(111) on SiO₂(0001) (quartz structure)", "metal_structure": "L1₂", "model": "A clean film on a clean face, at 0 K. It is strained to a common cell with at least six of its atoms to a layer, and never to a smaller one or a multiple of that, even where the two lattices match, so it usually meets the face at many different sites. The work of adhesion is the work to part them, or twice the metal's surface energy if that is less. The contact angle follows from it by the Young–Dupré equation.", "method": "r²SCAN+rVV10 with PAW, in the DFT code. The learned potential PET-MAD searched for the face's reconstruction and the film's placing, and DFT relaxed the lowest that it found, with the ceramic's lower half held and the film's outer layers rigid. There is no dipole correction. Each material's crystal, the ceramic's surface energy and the metal's were calculated once beforehand, and aren't among this design's timed runs. The crystals are from the DFT code, and a surface energy whose method isn't given above is from the DFT code.", "check_against_measurements": {"summary": "The work of adhesion was compared with published wetting, mostly read at second hand (Harding 1970, Ogino 1973, Li 1992, Gladkikh 2015, and others). Nearly all is of liquid drops, whose works were divided by 0.78, the median ratio of the liquids' measured tensions to the calculated surface energies. On 46 pairs, changes were 0.73 J/m² off, against 0.84 for predicting none, but changes of substrate alone were no better than predicting none, and Fe, Co and Ni on silica came out about 1 J/m² too low. So the least change is supported only for a change of metal. A single contact angle, fitted to all pairs, does better, at 0.60. Pairs that reacted in the laboratory were left out, though some are allowed here, such as Ti on MgO. The angle was not scored, and the height and the barrier are unchecked. Three pairs that were found later, on Y₂O₃ and BaTiO₃, were missed by 0.4 to 0.6 J/m², and leave those figures nearly as they are. Only 16 of the listed crystals were compared, so the rest are unchecked, as are films of Sb, Bi and compounds.", "properties": {"work of adhesion": {"bar": "missed, with an error in a change of 0.73 J/m² where at most 0.45 was allowed, and 73% of signs right where 80% were needed", "least_change_taken_as_resolved": "0.8 J/m²"}}, "failed": {"a work of adhesion's change between two substrates": "an error in a change of 0.68 J/m², against a bar of 0.45 and 0.60 for predicting no change"}}, "warnings": ["The film is perfectly ordered, and none of its elements is let gather at a face. Its contact angle is only formal."], "work_of_adhesion_J_per_m2": 0.35, "work_to_part_J_per_m2": 0.35, "work_to_part_before_sides_relax_J_per_m2": 0.36, "work_to_part_by_PET_MAD_J_per_m2": 0.05, "given_back_as_sides_relax_J_per_m2": {"film": 0.0, "ceramic": 0.0}, "contact_angle_degrees": 143, "metal_surface_energy_J_per_m2": 1.71, "ceramic_surface_energy_mean_of_both_faces_J_per_m2": 0.79, "first_layer_above_highest_ceramic_atom_angstrom": 3.21, "first_layer_to_nearest_ceramic_atom": {"Pt–O": {"least_angstrom": 3.28, "mean_angstrom": 3.38, "film_atoms": 9, "film_atoms_near_the_least": 9, "near_means_within_angstrom": 0.35}, "Pt–Si": {"least_angstrom": 4.2, "mean_angstrom": 4.21, "film_atoms": 9, "film_atoms_near_the_least": 9, "near_means_within_angstrom": 0.35}, "Sn–O": {"least_angstrom": 3.09, "mean_angstrom": 3.19, "film_atoms": 3, "film_atoms_near_the_least": 3, "near_means_within_angstrom": 0.35}, "Sn–Si": {"least_angstrom": 4.05, "mean_angstrom": 4.06, "film_atoms": 3, "film_atoms_near_the_least": 3, "near_means_within_angstrom": 0.35}}, "in_the_top_angstrom_of_a_cell_of_the_bare_face": "3 O and 2 Si", "area_angstrom2": 82.3, "film_principal_strains": [-0.0077, -0.0077], "angle_as_laid_between_film_shortest_in_plane_bond_and_face_shortest_repeat_degrees": 30.0, "k_mesh": [3, 3, 1], "electron_barrier_with_HSE06_edges_eV": 2.96, "ceramic_HSE06_gap_on_its_mesh_eV": 7.91, "barrier_range_over_the_middle_atoms_eV": 0.12, "barrier_definition": "The bulk's HSE06 conduction edge, lined up on the electrostatic potential at the slab's middle atoms, less the slab's r²SCAN+rVV10 Fermi level. The range is the span of those atoms' line-ups. That span is between single sites of a thin, relaxed slab, and isn't the mean's error. In 173 test designs the innermost atoms alone moved the mean by at most about 0.25 eV.", "crystals": ["Pt₃Sn is indexed in Pm-3m, with a = 4.010 Å, as DFT relaxed it. It started from the Crystallography Open Database's entry 1523555, which PET-MAD relaxed first."], "registry": "Every atom of the first layer ends atop one O of the ceramic, within 0.31 Å sideways.", "structure_relaxed_by_PET_MAD": {"cell_angstrom": [[-4.873, 8.44, 0.0], [-9.746, 0.0, 0.0], [0.0, 0.0, 35.131]], "elements": ["O", "O", "O", "O", "Si", "Si", "Si", "Si", "O", "O", "O", "O", "O", "O", "O", "O", "Si", "Si", "Si", "Si", "O", "O", "O", "O", "O", "O", "O", "O", "Si", "Si", "Si", "Si", "O", "O", "O", "O", "O", "O", "O", "O", "Si", "Si", "Si", "Si", "O", "O", "O", "O", "O", "O", "O", "O", "Si", "Si", "Si", "Si", "O", "O", "O", "O", "O", "O", "O", "O", "Si", "Si", "Si", "Si", "O", "O", "O", "O", "O", "O", "O", "O", "Si", "Si", "Si", "Si", "O", "O", "O", "O", "O", "O", "O", "O", "Si", "Si", "Si", "Si", "O", "O", "O", "O", "O", "O", "O", "O", "Si", "Si", "Si", "Si", "O", "O", "O", "O", "Pt", "Pt", "Pt", "Pt", "Pt", "Pt", "Pt", "Pt", "Pt", "Sn", "Sn", "Sn", "Pt", "Pt", "Pt", "Pt", "Pt", "Pt", "Pt", "Pt", "Pt", "Sn", "Sn", "Sn", "Pt", "Pt", "Pt", "Pt", "Pt", "Pt", "Pt", "Pt", "Pt", "Sn", "Sn", "Sn", "Pt", "Pt", "Pt", "Pt", "Pt", "Pt", "Pt", "Pt", "Pt", "Sn", "Sn", "Sn"], "positions_angstrom": [[-5.462, 6.507, 5.584], [-10.335, 6.507, 5.584], [-3.026, 2.287, 5.584], [-7.899, 2.287, 5.584], [-6.052, 7.893, 6.124], [-10.925, 7.893, 6.124], [-3.616, 3.673, 6.124], [-8.488, 3.673, 6.124], [-5.089, 0.677, 5.731], [-9.962, 0.677, 5.731], [-7.525, 4.896, 5.731], [-12.398, 4.896, 5.731], [-7.515, 8.159, 5.5], [-12.387, 8.159, 5.5], [-5.078, 3.939, 5.5], [-9.951, 3.939, 5.5], [-3.554, 0.877, 6.151], [-8.427, 0.877, 6.151], [-5.991, 5.097, 6.151], [-10.864, 5.097, 6.151], [-3.76, 3.557, 7.738], [-8.633, 3.557, 7.738], [-6.196, 7.777, 7.738], [-11.069, 7.777, 7.738], [-3.422, 0.825, 7.778], [-8.295, 0.825, 7.778], [-5.859, 5.045, 7.778], [-10.732, 5.045, 7.778], [-7.375, 8.308, 8.711], [-12.248, 8.308, 8.711], [-4.939, 4.088, 8.711], [-9.812, 4.088, 8.711], [-5.902, 2.926, 9.27], [-10.775, 2.926, 9.27], [-8.338, 7.146, 9.27], [-13.211, 7.146, 9.27], [-1.797, 0.557, 9.984], [-6.67, 0.557, 9.984], [-4.233, 4.777, 9.984], [-9.106, 4.777, 9.984], [-1.138, 1.922, 10.525], [-6.011, 1.922, 10.525], [-3.574, 6.142, 10.525], [-8.447, 6.142, 10.525], [-4.532, 1.703, 11.128], [-9.405, 1.703, 11.128], [-6.968, 5.923, 11.128], [-11.841, 5.923, 11.128], [-2.087, 2.487, 11.708], [-6.96, 2.487, 11.708], [-4.524, 6.707, 11.708], [-9.397, 6.707, 11.708], [-3.567, 2.261, 12.306], [-8.44, 2.261, 12.306], [-6.004, 6.481, 12.306], [-10.876, 6.481, 12.306], [-4.067, 3.659, 12.946], [-8.941, 3.659, 12.942], [-6.501, 7.881, 12.942], [-11.373, 7.88, 12.944], [-3.552, 1.145, 13.486], [-8.424, 1.144, 13.486], [-5.991, 5.365, 13.486], [-10.863, 5.362, 13.486], [-7.486, 8.429, 14.097], [-12.358, 8.43, 14.099], [-5.053, 4.211, 14.1], [-9.925, 4.207, 14.099], [-5.906, 2.966, 14.671], [-10.769, 2.959, 14.678], [-8.336, 7.181, 14.666], [-13.206, 7.183, 14.671], [-1.824, 0.595, 15.374], [-6.694, 0.599, 15.374], [-4.268, 4.823, 15.376], [-9.13, 4.816, 15.37], [-1.286, 1.999, 15.934], [-6.164, 2.009, 15.928], [-3.724, 6.228, 15.93], [-8.596, 6.223, 15.923], [-4.885, 1.684, 16.884], [-9.76, 1.657, 16.894], [-7.322, 5.892, 16.883], [-12.195, 5.885, 16.885], [-2.331, 2.755, 16.925], [-7.209, 2.758, 16.922], [-4.758, 6.996, 16.923], [-9.639, 6.976, 16.916], [-4.776, 1.591, 18.499], [-9.648, 1.59, 18.511], [-7.207, 5.811, 18.498], [-12.084, 5.809, 18.501], [-6.225, 1.817, 19.174], [-1.356, 1.812, 19.179], [-8.663, 6.037, 19.173], [-3.79, 6.033, 19.174], [-4.187, 0.165, 18.94], [-9.066, 0.163, 18.978], [-6.627, 4.385, 18.948], [-11.498, 4.384, 18.954], [-9.63, 7.163, 18.518], [-4.754, 7.159, 18.529], [-7.191, 2.94, 18.526], [-2.313, 2.939, 18.529], [-8.684, 2.748, 19.083], [-3.81, 2.746, 19.088], [-11.121, 6.968, 19.072], [-6.25, 6.971, 19.074], [-11.164, 7.086, 22.719], [-11.175, 12.719, 22.721], [-16.042, 9.903, 22.72], [-13.694, 5.848, 22.716], [-13.694, 11.472, 22.717], [-8.819, 8.658, 22.72], [-16.231, 12.716, 22.718], [-11.348, 9.907, 22.717], [-6.482, 7.091, 22.717], [-13.692, 8.556, 22.369], [-8.824, 5.737, 22.352], [-8.829, 11.367, 22.362], [-12.93, 9.963, 24.999], [-8.058, 7.149, 25.002], [-17.804, 12.777, 25.0], [-15.3, 8.505, 25.0], [-10.427, 5.69, 25.0], [-10.426, 11.318, 24.999], [-12.85, 7.181, 25.0], [-12.85, 12.807, 25.003], [-7.976, 9.995, 25.003], [-15.316, 11.365, 24.946], [-10.444, 8.552, 24.946], [-5.57, 5.74, 24.946], [-14.504, 7.146, 27.316], [-14.504, 12.772, 27.316], [-9.631, 9.959, 27.316], [-12.068, 8.552, 27.316], [-7.195, 5.739, 27.316], [-16.94, 11.366, 27.316], [-14.504, 9.959, 27.316], [-9.631, 7.146, 27.316], [-9.631, 12.772, 27.316], [-12.068, 5.739, 27.316], [-12.068, 11.366, 27.316], [-7.195, 8.552, 27.316], [-11.255, 7.146, 29.631], [-11.255, 12.772, 29.631], [-16.128, 9.959, 29.631], [-13.692, 5.739, 29.631], [-13.692, 11.365, 29.631], [-8.819, 8.552, 29.631], [-16.128, 12.772, 29.631], [-11.255, 9.959, 29.631], [-6.383, 7.146, 29.631], [-13.692, 8.552, 29.631], [-8.819, 5.739, 29.631], [-8.819, 11.366, 29.631]]}, "structure_relaxed_by_DFT": {"cell_angstrom": [[-4.873, 8.44, 0.0], [-9.746, 0.0, 0.0], [0.0, 0.0, 35.131]], "elements": ["O", "O", "O", "O", "Si", "Si", "Si", "Si", "O", "O", "O", "O", "O", "O", "O", "O", "Si", "Si", "Si", "Si", "O", "O", "O", "O", "O", "O", "O", "O", "Si", "Si", "Si", "Si", "O", "O", "O", "O", "O", "O", "O", "O", "Si", "Si", "Si", "Si", "O", "O", "O", "O", "O", "O", "O", "O", "Si", "Si", "Si", "Si", "O", "O", "O", "O", "O", "O", "O", "O", "Si", "Si", "Si", "Si", "O", "O", "O", "O", "O", "O", "O", "O", "Si", "Si", "Si", "Si", "O", "O", "O", "O", "O", "O", "O", "O", "Si", "Si", "Si", "Si", "O", "O", "O", "O", "O", "O", "O", "O", "Si", "Si", "Si", "Si", "O", "O", "O", "O", "Pt", "Pt", "Pt", "Pt", "Pt", "Pt", "Pt", "Pt", "Pt", "Sn", "Sn", "Sn", "Pt", "Pt", "Pt", "Pt", "Pt", "Pt", "Pt", "Pt", "Pt", "Sn", "Sn", "Sn", "Pt", "Pt", "Pt", "Pt", "Pt", "Pt", "Pt", "Pt", "Pt", "Sn", "Sn", "Sn", "Pt", "Pt", "Pt", "Pt", "Pt", "Pt", "Pt", "Pt", "Pt", "Sn", "Sn", "Sn"], "positions_angstrom": [[-5.462, 6.507, 5.584], [-10.335, 6.507, 5.584], [-3.026, 2.287, 5.584], [-7.899, 2.287, 5.584], [-6.052, 7.893, 6.124], [-10.925, 7.893, 6.124], [-3.616, 3.673, 6.124], [-8.488, 3.673, 6.124], [-5.089, 0.677, 5.731], [-9.962, 0.677, 5.731], [-7.525, 4.896, 5.731], [-12.398, 4.896, 5.731], [-7.515, 8.159, 5.5], [-12.387, 8.159, 5.5], [-5.078, 3.939, 5.5], [-9.951, 3.939, 5.5], [-3.554, 0.877, 6.151], [-8.427, 0.877, 6.151], [-5.991, 5.097, 6.151], [-10.864, 5.097, 6.151], [-3.76, 3.557, 7.738], [-8.633, 3.557, 7.738], [-6.196, 7.777, 7.738], [-11.069, 7.777, 7.738], [-3.422, 0.825, 7.778], [-8.295, 0.825, 7.778], [-5.859, 5.045, 7.778], [-10.732, 5.045, 7.778], [-7.375, 8.308, 8.711], [-12.248, 8.308, 8.711], [-4.939, 4.088, 8.711], [-9.812, 4.088, 8.711], [-5.902, 2.926, 9.27], [-10.775, 2.926, 9.27], [-8.338, 7.146, 9.27], [-13.211, 7.146, 9.27], [-1.797, 0.557, 9.984], [-6.67, 0.557, 9.984], [-4.233, 4.777, 9.984], [-9.106, 4.777, 9.984], [-1.138, 1.922, 10.525], [-6.011, 1.922, 10.525], [-3.574, 6.142, 10.525], [-8.447, 6.142, 10.525], [-4.532, 1.703, 11.128], [-9.405, 1.703, 11.128], [-6.968, 5.923, 11.128], [-11.841, 5.923, 11.128], [-2.087, 2.487, 11.708], [-6.96, 2.487, 11.708], [-4.524, 6.707, 11.708], [-9.397, 6.707, 11.708], [-3.567, 2.261, 12.306], [-8.44, 2.261, 12.306], [-6.004, 6.481, 12.306], [-10.876, 6.481, 12.306], [-4.061, 3.667, 12.93], [-8.938, 3.666, 12.927], [-6.5, 7.886, 12.929], [-11.368, 7.888, 12.928], [-3.562, 1.136, 13.474], [-8.432, 1.137, 13.475], [-5.998, 5.357, 13.474], [-10.872, 5.356, 13.474], [-7.498, 8.418, 14.088], [-12.365, 8.42, 14.088], [-5.06, 4.2, 14.088], [-9.935, 4.197, 14.088], [-5.911, 2.94, 14.618], [-10.78, 2.934, 14.623], [-8.347, 7.156, 14.62], [-13.211, 7.156, 14.619], [-1.839, 0.582, 15.36], [-6.705, 0.586, 15.359], [-4.275, 4.807, 15.36], [-9.144, 4.801, 15.356], [-1.293, 1.995, 15.905], [-6.167, 2.004, 15.901], [-3.726, 6.22, 15.902], [-8.604, 6.216, 15.901], [-4.876, 1.69, 16.833], [-9.751, 1.666, 16.836], [-7.319, 5.894, 16.836], [-12.186, 5.892, 16.834], [-2.335, 2.768, 16.874], [-7.21, 2.773, 16.87], [-4.762, 7.001, 16.87], [-9.646, 6.981, 16.873], [-4.769, 1.597, 18.456], [-9.642, 1.595, 18.462], [-7.201, 5.819, 18.459], [-12.077, 5.814, 18.46], [-6.231, 1.807, 19.1], [-1.363, 1.793, 19.098], [-8.666, 6.03, 19.115], [-3.796, 6.021, 19.1], [-4.161, 0.172, 18.867], [-9.042, 0.169, 18.904], [-6.607, 4.393, 18.884], [-11.476, 4.388, 18.884], [-9.627, 7.171, 18.484], [-4.751, 7.166, 18.484], [-7.189, 2.949, 18.484], [-2.309, 2.944, 18.486], [-8.69, 2.769, 19.013], [-3.812, 2.765, 19.028], [-11.127, 6.989, 19.014], [-6.256, 7.0, 19.002], [-11.233, 7.168, 22.368], [-11.245, 12.8, 22.366], [-16.114, 9.983, 22.372], [-13.691, 5.762, 22.37], [-13.69, 11.386, 22.369], [-8.815, 8.572, 22.366], [-16.119, 12.781, 22.366], [-11.238, 9.971, 22.369], [-6.372, 7.157, 22.37], [-13.672, 8.572, 22.209], [-8.812, 5.753, 22.189], [-8.813, 11.391, 22.2], [-12.872, 9.976, 24.687], [-8.0, 7.161, 24.689], [-17.745, 12.789, 24.689], [-15.302, 8.57, 24.688], [-10.428, 5.755, 24.689], [-10.428, 11.384, 24.688], [-12.868, 7.169, 24.687], [-12.87, 12.795, 24.69], [-7.998, 9.982, 24.689], [-15.306, 11.384, 24.614], [-10.431, 8.571, 24.612], [-5.56, 5.758, 24.613], [-14.494, 7.164, 27.007], [-14.494, 12.79, 27.007], [-9.621, 9.977, 27.007], [-12.057, 8.57, 27.007], [-7.184, 5.757, 27.007], [-16.93, 11.384, 27.007], [-14.494, 9.977, 27.007], [-9.621, 7.164, 27.007], [-9.621, 12.79, 27.007], [-12.057, 5.757, 27.007], [-12.057, 11.384, 27.007], [-7.184, 8.57, 27.007], [-11.245, 7.164, 29.322], [-11.245, 12.79, 29.322], [-16.118, 9.977, 29.322], [-13.681, 5.757, 29.322], [-13.681, 11.383, 29.322], [-8.808, 8.57, 29.322], [-16.118, 12.79, 29.322], [-11.245, 9.977, 29.322], [-6.372, 7.164, 29.322], [-13.681, 8.57, 29.322], [-8.808, 5.757, 29.322], [-8.808, 11.384, 29.322]]}, "run_times": ["search of a film's placings with PET-MAD (156 atoms): 141 s on 16 vCPUs (AMD EPYC).", "r²SCAN+rVV10 relaxation of a slab, 5 runs (48 to 156 atoms): 94 to 668 s each on 16 vCPUs (AMD EPYC, Intel Xeon).", "r²SCAN+rVV10 relaxation of a joined cell (156 atoms): 388 s on 16 vCPUs (AMD EPYC).", "r²SCAN+rVV10 relaxation of a bare slab, 2 runs (108 atoms): 105 to 140 s each on 16 vCPUs (AMD EPYC, Intel Xeon).", "r²SCAN+rVV10 relaxation of a bare film in the DFT code, 2 runs (48 atoms): 130 to 201 s each on 16 vCPUs (AMD EPYC, Intel Xeon).", "r²SCAN+rVV10 single point of a crystal (9 atoms): 4 s on 16 vCPUs (AMD EPYC).", "HSE06 single point of a crystal (9 atoms): 8 s on 16 vCPUs (AMD EPYC).", "r²SCAN+rVV10 single point of a joined cell (156 atoms): 182 s on 16 vCPUs (Intel Xeon)."]}